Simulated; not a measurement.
{"formula": "SrAgScSe2S", "space_group": "Cmcm", "property": "orbital make-up of the electronic states", "method": {"name": "r²SCAN, with Löwdin's projections of the states", "program": "our DFT code", "known_error": "In our tests on 61 crystals, our DFT code and VASP agreed within 0.05 eV on a centre and 1 point on a share nine times in ten, but another choice of orbitals often changes a share by 10 to 60% of itself, and typically moves a centre by 0.1 eV, or by 0.3 for an early metal's d and 0.7 for a metal's p."}, "notes": ["Our DFT code projects the states on free atoms' orbitals, made orthogonal by Löwdin's method, and our own script averages over energy, so counts and shares are approximate.", "A shell's centre is the mean energy of the middle 80% of its filled states, over all its element's atoms, and its marks are the means around their 10% and 90% points. Its count includes its share of the bonds, so a formally empty shell has one too.", "Energies are from the valence-band top, and states are counted down to −12 eV, or −17 for Sc 3d, Se 4p and S 3p. A shell may have gaps between its marks, so its centre is a mean and needn't be a level. Weight in a distant band can pull a mark far out, and the centre too.", "The shares of the highest filled and the lowest empty state are means over any states that are degenerate with them. Those within 0.3 eV can differ, since a flatter band nearby can outweigh that state.", "The rest of the states lies in shells that aren't named, such as most elements' outer s, or in no orbital, as between the atoms. Most metals' empty p shells aren't projected on, so their neighbours' counts and shares take in part of that weight.", "The empty d shell of Sr is projected on for the shares, and not for the counts.", "The d shells of Sr and Sc are wide enough to take in part of the neighbours' states, so their weight in the filled states can be too high.", "These states are calculated without spin–orbit coupling, which would split Se 4p.", "The remaining notes are on the crystal's structure and ground state.", "r²SCAN puts Cu's and Ag's filled d levels too high, so such a compound's gap is typically 0.6 to 1.1 eV too narrow, and can close."], "values": {"filled_shells": {"Ag 4d": {"electrons_per_atom": 9.7, "centre_eV": -4.19, "lower_mark_eV": -5.1, "upper_mark_eV": -1.7}, "Sc 3d": {"electrons_per_atom": 1.6, "centre_eV": null, "lower_mark_eV": null, "upper_mark_eV": -1.1}, "Se 4p": {"electrons_per_atom": 5.0, "centre_eV": -2.4, "lower_mark_eV": -4.5, "upper_mark_eV": -0.8}, "S 3p": {"electrons_per_atom": 5.1, "centre_eV": -3.07, "lower_mark_eV": -5.1, "upper_mark_eV": -0.9}}, "shares_within_0.3_eV_of_the_valence_band_top_percent": {"Se 4p": 48, "S 3p": 31, "Ag 4d": 15, "Sc 3d": 2, "Sr 4d": 2, "the rest": 2}, "shares_within_0.3_eV_of_the_conduction_band_bottom_percent": {"Sc 3d": 77, "Sr 4d": 10, "Se 4p": 5, "Ag 4d": 1, "S 3p": 1, "the rest": 6}, "shares_of_the_highest_filled_state_percent": {"Se 4p": 46, "S 3p": 36, "Ag 4d": 16, "Sr 4d": 1, "the rest": 1}, "shares_of_the_lowest_empty_state_percent": {"Sc 3d": 69, "Sr 4d": 16, "Se 4p": 3, "Ag 4d": 3, "S 3p": 1, "the rest": 8}}, "structure": {"cell": {"a": 4.052, "b": 13.466, "c": 10.151}, "sites": [["Ag", "4c", 0, 0.4721, 0.25], ["Sr", "4c", 0, 0.744, 0.25], ["Sc", "4a", 0, 0, 0], ["Se", "8f", 0, 0.3619, 0.0443], ["S", "4c", 0, 0.0802, 0.25]], "relaxed_in": "r²SCAN", "starting_structure": "a calculated one from the Open Quantum Materials Database"}, "ground_state": {"method": "r²SCAN", "program": "our DFT code", "energy_above_hull_meV_per_atom": 68, "magnetic_order": "none"}, "notes_on_the_results": {"notes": ["Part of Sc 3d lies far down, among the s bands, which pull its lower mark down to −8.2 eV, and can pull its centre too, which comes out at −2.65 eV, so neither is given as a value."]}, "run_times": {"this_property": ["Our DFT code, r²SCAN single point with density of states, 2 runs (12 atoms, 147 k-points, 1,176-point k-mesh for the density of states): 33 to 36 s each on 16 vCPUs (AMD EPYC).", "Of these, the runs added for the analysis of the shells (methods run: r²SCAN) used 9.6 vCPU-minutes.", "Of these, the runs added for the analysis of the band edges (methods run: r²SCAN) used 8.8 vCPU-minutes.", "A calculation may also rest on runs that weren't added for it."]}}